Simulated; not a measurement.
{"formula": "TmNiSb", "space_group": "F-43m", "property": "Seebeck coefficient against doping and temperature", "of": {"carriers": "holes"}, "method": {"name": "Boltzmann equation at a constant relaxation time, on r²SCAN's bands with spin–orbit coupling", "program": "VASP 6.6.1 and BoltzTraP2 26.3.1", "known_error": "In our tests on 18 doped crystals with gaps under 1 eV in r²SCAN, it missed 76 measured coefficients by 24 μV/K in the median, and nine in ten by under 100."}, "notes": ["The bands are VASP's, with its own PAW files, since our DFT code can't give spin–orbit coupling with the PAW files that we made to hold 4f in the core. So their gap without the coupling can differ from the ground state's.", "BoltzTraP2 interpolated the bands from 197 k-points that symmetry leaves distinct, and misses further points near the edges by about 2 meV.", "In an intermetallic compound of a transition metal, HSE06 can make the gap far too wide.", "The undoped values hang on the gap, and the coefficient above all on the assumption that electrons and holes have the same relaxation time. At 300 K they hold only for a perfect crystal, since a real one's defects can outnumber so few carriers.", "Each mass is that of one parabolic band with as many holes and the same conductivity or Seebeck coefficient. Those are of the holes alone, and count the undoped crystal's own among them.", "While one sign of carrier conducts, the coefficient depends on how the relaxation time changes with energy, and not on its length. The second set of values has scattering in proportion to the density of states, which in doped crystals missed measurements by more, nearly always falling short, and sometimes had the wrong sign.", "The highest power factor is sought among the dopings of 10¹⁷ to 10²¹ per cm³ that give the coefficient the carriers' own sign, and leave the Fermi level within 0.5 eV of the gap.", "Doping only moves the Fermi level in the static crystal's bands, which is crude at 10²¹ per cm³. Phonon drag and polarons are left out, and whether the crystal can be so doped or so heated isn't calculated.", "The remaining notes are on the crystal's structure and ground state.", "Tm is calculated as trivalent, with its 4f electrons held in the core, so their moment and levels are left out. Its PAW file is pslibrary's, regenerated with an added f projector that was set by agreement with VASP.", "Tm's empty 4f level may really lie below the conduction band, and narrow the gap.", "The ground state's values with spin–orbit coupling are our DFT code's without it, plus the changes that VASP finds in r²SCAN, since our DFT code can't add it with our PAW files that hold 4f electrons in the core."], "caution": "Some of these results are doubtful; see the notes after them.", "values": {"net_doping_per_cm3": [1e+18, 1e+19, 1e+20, 1e+21], "seebeck_coefficient_microvolt_per_K": {"300 K": [473, 282, 116, 31], "600 K": [111, 297, 190, 61], "900 K": [38, 96, 216, 90]}, "seebeck_coefficient_with_scattering_by_density_of_states_microvolt_per_K": {"300 K": [405, 218, 75, 9], "600 K": [277, 285, 135, 18], "900 K": [172, 191, 168, 32]}, "conductivity_over_relaxation_time_1e18_per_ohm_m_s": {"300 K": [0.074, 0.74, 7.3, 58], "600 K": [0.47, 0.87, 7.0, 56], "900 K": [2.5, 2.7, 7.0, 53]}, "undoped_seebeck_coefficient_microvolt_per_K": {"300 K": 139, "600 K": 62, "900 K": 31}, "undoped_seebeck_coefficient_with_scattering_by_density_of_states_microvolt_per_K": {"300 K": 517, "600 K": 261, "900 K": 170}, "undoped_conductivity_over_relaxation_time_1e18_per_ohm_m_s": {"300 K": 0.0053, "600 K": 0.46, "900 K": 2.5}, "undoped_carriers_of_each_sign_per_cm3": {"300 K": 4.5e+16, "600 K": 3.9e+18, "900 K": 2.2e+19}, "fermi_level_below_the_valence_band_top_eV": {"300 K": [-0.07, -0.01, 0.09, 0.35], "600 K": [-0.13, -0.08, 0.06, 0.34], "900 K": [-0.12, -0.1, 0.01, 0.32]}, "conductivity_mass_in_electron_masses": {"300 K": [0.38, 0.38, 0.38, 0.48], "600 K": [0.39, 0.39, 0.4, 0.5], "900 K": [0.42, 0.42, 0.43, 0.53]}, "seebeck_mass_in_electron_masses": {"300 K": [0.87, 0.88, 0.93, 1.0], "600 K": [0.93, 0.93, 0.95, 1.0], "900 K": [0.97, 0.97, 0.98, 1.1]}, "highest_power_factor_over_relaxation_time_1e10_W_per_m_K2_s": {"300 K": 9.9, "600 K": 28, "900 K": 48}, "doping_at_that_power_factor_per_cm3": {"300 K": 1e+20, "600 K": 2e+20, "900 K": 4e+20}, "seebeck_coefficient_at_that_power_factor_microvolt_per_K": {"300 K": 118, "600 K": 132, "900 K": 136}, "gap_of_these_bands_eV": 0.36}, "structure": {"cell": {"a": 6.247}, "sites": [["Tm", "4a", 0, 0, 0], ["Ni", "4c", 0.25, 0.25, 0.25], ["Sb", "4b", 0.5, 0.5, 0.5]], "relaxed_in": "r²SCAN", "starting_structure": "a measured one from the Crystallography Open Database"}, "ground_state": {"method": "r²SCAN", "program": "our DFT code", "energy_above_hull_meV_per_atom": 0, "magnetic_order_without_4f_moments": "none"}, "notes_on_the_results": {"notes": ["The undoped crystal's own electrons and holes change the coefficient by 10 μV/K or more up to 10¹⁹ per cm³ at 600 K and up to 10²⁰ at 900 K, and the second set's often at heavier doping and lower temperature too. Those values hang on the gap, and on giving electrons and holes the same relaxation time. In our DFT code and without spin–orbit coupling, HSE06 gives these bands a gap of 0.41 eV.", "The bands have a gap of 0.36 eV, against a gap of 0.37 eV without spin–orbit coupling. The 4f electrons of Tm are held in the core. That leaves out their moments, which would scatter the carriers, and their levels, which may lie in the gap and trap them.", "Within 0.3 eV of their top, the valence bands have maxima at Γ (one valley, shared by 2 bands) and at Γ (one valley, 0.07 eV lower).", "The remaining notes are on the crystal's structure and ground state.", "Without spin–orbit coupling, a narrow gap in r²SCAN of a compound of Sb, Te, Hg or Tl can be too wide as well as too narrow."]}, "run_times": {"this_property": ["VASP, r²SCAN single point, 2 runs (3 atoms): 20 s (4×4×4 k-mesh, light settings) and 37 s (7×7×7 k-mesh) on 4 vCPUs (AMD EPYC).", "VASP, r²SCAN single point with band energies (3 atoms, 7×7×7 k-mesh, bands at 124 k-points): 1.8 min on 4 vCPUs (AMD EPYC).", "VASP, r²SCAN+SOC single point with band energies, 4 runs (3 atoms, 7×7×7 k-mesh): from 8.8 min (bands at 15 k-points) to 15 min (bands at 95 k-points) on 4 vCPUs, summing to 50 min.", "BoltzTraP2, band interpolation and Boltzmann transport (3 atoms, 10 bands, 197 irreducible k-points): 23 s on 4 vCPUs (AMD EPYC).", "BoltzTraP2, band interpolation and search for valleys (3 atoms, 10 bands, 197 irreducible k-points): 30 s on 4 vCPUs (AMD EPYC).", "Together these used 3.6 vCPU-hours."]}}